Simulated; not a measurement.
{"formula": "HfTi2Pd4As4", "space_group": "Pm", "property": "band gap", "method": {"name": "HSE06, without phonons or spin–orbit coupling, but for the values that name the coupling", "program": "dft", "known_error": "In our tests HSE06 closed several narrow gaps, of up to 0.3 eV, and an optical one of 0.75 eV. A zero can also be false where the real crystal has a lower symmetry."}, "structure": {"cell": {"a": 6.463, "b": 3.827, "c": 7.606, "beta": 91.13}, "sites": [["Hf", "1a", 0, 0, 0], ["Ti", "1a", 0.4987, 0, 0.1315], ["Ti", "1b", 0.9141, 0.5, 0.6228], ["Pd", "1a", 0.0887, 0, 0.373], ["Pd", "1a", 0.597, 0, 0.7424], ["Pd", "1b", 0.3064, 0.5, 0.875], ["Pd", "1b", 0.8181, 0.5, 0.2499], ["As", "1a", 0.1905, 0, 0.6836], ["As", "1a", 0.6786, 0, 0.4317], ["As", "1b", 0.2401, 0.5, 0.2001], ["As", "1b", 0.7078, 0.5, 0.934]], "relaxed_in": "r²SCAN", "starting_structure": "a calculated one from the Open Quantum Materials Database"}, "values": {"band_gap_eV": 0.0, "band_gap_with_spin_orbit_eV": 0.0}, "ground_state": {"method": "r²SCAN", "program": "dft", "energy_above_hull_meV_per_atom": 30, "band_gap_eV": 0.0, "band_gap_with_spin_orbit_eV": 0.0, "magnetic_order": "none"}, "notes_on_the_results": {"notes": ["The valence and conduction bands overlap, by at least 0.29 eV.", "When HSE06 is made self-consistent with spin–orbit coupling, any gap is still under 0.05 eV."]}, "run_times": {"this_property": ["HSE06 single point with band energies (11 atoms, 105 k-points, bands at 15 k-points): 62 s on 16 vCPUs (AMD EPYC).", "HSE06+SOC single point with band energies (11 atoms, 105 k-points, bands at 2 k-points): 4.7 min on 32 vCPUs (AMD EPYC).", "Together these used 2.8 vCPU-hours."]}}